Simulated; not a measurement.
{"material": "Ag(111) on Si-ended RuSi(111) (caesium chloride structure)", "family": "metal films on silicides and a germanide", "design": {"metal": "Ag(111)", "substrate": "RuSi(111):Si"}, "interface": "Ag(111) on Si-ended RuSi(111) (caesium chloride structure)", "metal_structure": "fcc", "model": "A clean film on a clean face, at 0 K. It is strained to a common cell with at least six of its atoms to a layer, and never to a smaller one or a multiple of that, even where the two lattices match, so it usually meets the face at many different sites. The work of adhesion is the work to part them, or twice the metal's surface energy if that is less. The contact angle follows from it by the Young–Dupré equation.", "method": "r²SCAN+rVV10 with PAW at 450 eV, in the DFT code. The learned potential PET-MAD searched for the face's reconstruction and the film's placing, and DFT relaxed the lowest that it found, with the ceramic's lower half held and the film's outer layers rigid. There is no dipole correction. Each material's crystal and surface energy, and an insulator's band edges, were calculated once beforehand, and aren't among this design's timed runs.", "check_against_measurements": {"summary": "No measurement of wetting was found for these crystals, so the values are unchecked. On insulating oxides and halides, the same method's changes were 0.73 J/m² off, against 0.84 for predicting none.", "properties": {}}, "known_limit": "The work to part is the strained film's, while the metal's surface energy is the unstrained one. The contact angle, the cap on the work of adhesion and any interface energy therefore mix the two, and may be biased where the strain changes the film's area by over 5%, as it does in this cell. The size of that bias wasn't calculated.", "warnings": ["This face's ending names its highest atoms, or an ionic crystal's highest cation, which needn't make up its whole outer plane."], "caution": "Some of these results are doubtful; see the notes after them.", "work_of_adhesion_J_per_m2": 2.15, "work_to_part_J_per_m2": 2.15, "work_to_part_before_sides_relax_J_per_m2": 2.34, "work_to_part_by_PET_MAD_J_per_m2": 1.68, "given_back_as_sides_relax_J_per_m2": {"film": 0.1, "ceramic": 0.08}, "contact_angle_degrees": 42, "metal_surface_energy_J_per_m2": 1.24, "ceramic_surface_energy_mean_of_both_faces_J_per_m2": 2.55, "first_layer_above_highest_ceramic_atom_angstrom": 2.04, "first_layer_to_nearest_ceramic_atom": {"Ag–Ru": {"least_angstrom": 2.91, "mean_angstrom": 3.23, "film_atoms": 9, "film_atoms_near_the_least": 8, "near_means_within_angstrom": 0.35}, "Ag–Si": {"least_angstrom": 2.4, "mean_angstrom": 2.61, "film_atoms": 9, "film_atoms_near_the_least": 8, "near_means_within_angstrom": 0.35}}, "in_the_top_angstrom_of_a_cell_of_the_bare_face": "1 Si and 1 Ru", "area_angstrom2": 58.6, "film_principal_strains": [-0.0486, -0.0486], "angle_as_laid_between_film_shortest_in_plane_bond_and_face_shortest_repeat_degrees": 0.0, "k_mesh": [4, 4, 1], "crystals": ["RuSi is indexed in Pm-3m, with a = 2.908 Å, as DFT relaxed it. It started from the Materials Project's entry mp-381, which PET-MAD relaxed first."], "structure_relaxed_by_PET_MAD": {"cell_angstrom": [[8.225, 0.0, 0.0], [4.113, 7.123, 0.0], [0.0, 0.0, 27.69]], "elements": ["Ru", "Ru", "Ru", "Ru", "Si", "Si", "Si", "Si", "Ru", "Ru", "Ru", "Ru", "Si", "Si", "Si", "Si", "Ru", "Ru", "Ru", "Ru", "Si", "Si", "Si", "Si", "Ru", "Ru", "Ru", "Ru", "Si", "Si", "Si", "Si", "Ru", "Ru", "Ru", "Ru", "Si", "Si", "Si", "Si", "Ag", "Ag", "Ag", "Ag", "Ag", "Ag", "Ag", "Ag", "Ag", "Ag", "Ag", "Ag", "Ag", "Ag", "Ag", "Ag", "Ag", "Ag", "Ag", "Ag", "Ag", "Ag", "Ag", "Ag", "Ag", "Ag", "Ag", "Ag", "Ag", "Ag", "Ag", "Ag", "Ag", "Ag", "Ag", "Ag"], "positions_angstrom": [[4.113, 2.374, 5.5], [6.169, 5.936, 5.5], [8.225, 2.374, 5.5], [10.282, 5.936, 5.5], [4.113, 7.123, 6.13], [2.056, 3.562, 6.13], [8.225, 7.123, 6.13], [6.169, 3.562, 6.13], [2.056, 1.187, 7.111], [4.113, 4.749, 7.111], [6.169, 1.187, 7.111], [8.225, 4.749, 7.111], [4.113, 2.374, 7.823], [6.169, 5.936, 7.823], [8.225, 2.374, 7.823], [10.282, 5.936, 7.823], [0.0, 0.0, 8.686], [2.056, 3.562, 8.686], [4.113, 0.0, 8.686], [6.169, 3.562, 8.686], [2.056, 1.192, 9.517], [4.106, 4.746, 9.517], [6.168, 1.186, 9.465], [8.229, 4.746, 9.518], [4.084, 2.39, 10.344], [6.168, 5.934, 10.337], [8.254, 2.39, 10.343], [10.28, 5.902, 10.342], [0.021, -0.014, 11.3], [2.057, 3.559, 11.18], [4.09, -0.016, 11.299], [6.169, 3.585, 11.297], [2.054, 1.184, 12.045], [4.112, 4.748, 12.044], [6.168, 1.183, 11.871], [8.222, 4.747, 12.045], [4.216, 2.313, 12.753], [6.17, 5.934, 12.74], [8.123, 2.312, 12.753], [10.282, 6.051, 12.752], [13.058, 8.322, 14.888], [11.66, 5.902, 14.884], [14.396, 10.686, 13.978], [10.281, 8.312, 14.704], [8.903, 5.902, 14.88], [11.68, 10.709, 14.885], [15.731, 8.322, 14.882], [14.395, 5.936, 15.142], [17.111, 10.709, 14.882], [14.409, 9.118, 17.339], [13.019, 6.743, 17.414], [15.77, 11.475, 17.341], [11.662, 9.104, 17.305], [10.295, 6.738, 17.299], [13.05, 11.474, 17.336], [17.156, 9.104, 17.3], [15.798, 6.742, 17.409], [18.522, 11.46, 17.413], [15.784, 9.898, 19.837], [14.413, 7.523, 19.837], [13.042, 5.149, 19.837], [13.042, 9.898, 19.837], [11.672, 7.523, 19.837], [10.301, 5.149, 19.837], [10.301, 9.898, 19.837], [8.93, 7.523, 19.837], [7.559, 5.149, 19.837], [13.042, 8.315, 22.19], [11.672, 5.94, 22.19], [14.413, 10.689, 22.19], [10.301, 8.315, 22.19], [8.93, 5.94, 22.19], [11.672, 10.689, 22.19], [15.784, 8.315, 22.19], [14.413, 5.94, 22.19], [17.155, 10.689, 22.19]]}, "structure_relaxed_by_DFT": {"cell_angstrom": [[8.225, 0.0, 0.0], [4.113, 7.123, 0.0], [0.0, 0.0, 27.69]], "elements": ["Ru", "Ru", "Ru", "Ru", "Si", "Si", "Si", "Si", "Ru", "Ru", "Ru", "Ru", "Si", "Si", "Si", "Si", "Ru", "Ru", "Ru", "Ru", "Si", "Si", "Si", "Si", "Ru", "Ru", "Ru", "Ru", "Si", "Si", "Si", "Si", "Ru", "Ru", "Ru", "Ru", "Si", "Si", "Si", "Si", "Ag", "Ag", "Ag", "Ag", "Ag", "Ag", "Ag", "Ag", "Ag", "Ag", "Ag", "Ag", "Ag", "Ag", "Ag", "Ag", "Ag", "Ag", "Ag", "Ag", "Ag", "Ag", "Ag", "Ag", "Ag", "Ag", "Ag", "Ag", "Ag", "Ag", "Ag", "Ag", "Ag", "Ag", "Ag", "Ag"], "positions_angstrom": [[4.113, 2.374, 5.5], [6.169, 5.936, 5.5], [8.225, 2.374, 5.5], [10.282, 5.936, 5.5], [4.113, 7.123, 6.13], [2.056, 3.562, 6.13], [8.225, 7.123, 6.13], [6.169, 3.562, 6.13], [2.056, 1.187, 7.111], [4.113, 4.749, 7.111], [6.169, 1.187, 7.111], [8.225, 4.749, 7.111], [4.113, 2.374, 7.823], [6.169, 5.936, 7.823], [8.225, 2.374, 7.823], [10.282, 5.936, 7.823], [0.0, 0.0, 8.686], [2.056, 3.562, 8.686], [4.113, 0.0, 8.686], [6.169, 3.562, 8.686], [2.057, 1.194, 9.5], [4.108, 4.746, 9.499], [6.169, 1.187, 9.449], [8.231, 4.746, 9.5], [4.087, 2.388, 10.343], [6.172, 5.938, 10.335], [8.251, 2.389, 10.345], [10.28, 5.907, 10.343], [0.018, -0.011, 11.238], [2.057, 3.562, 11.143], [4.093, -0.012, 11.238], [6.168, 3.582, 11.238], [2.056, 1.188, 12.004], [4.113, 4.749, 11.994], [6.168, 1.186, 11.84], [8.226, 4.747, 12.004], [4.219, 2.314, 12.756], [6.165, 5.934, 12.735], [8.115, 2.31, 12.759], [10.282, 6.058, 12.756], [13.074, 8.334, 14.906], [11.669, 5.9, 14.897], [14.402, 10.688, 13.91], [10.295, 8.316, 14.752], [8.922, 5.898, 14.906], [11.7, 10.713, 14.907], [15.74, 8.336, 14.905], [14.408, 5.942, 15.139], [17.115, 10.713, 14.897], [14.403, 9.116, 17.336], [13.013, 6.739, 17.393], [15.761, 11.47, 17.33], [11.658, 9.102, 17.305], [10.29, 6.732, 17.3], [13.043, 11.471, 17.336], [17.148, 9.102, 17.3], [15.793, 6.74, 17.394], [18.515, 11.456, 17.393], [15.778, 9.897, 19.796], [14.407, 7.522, 19.796], [13.036, 5.148, 19.796], [13.036, 9.897, 19.796], [11.665, 7.522, 19.796], [10.294, 5.148, 19.796], [10.294, 9.897, 19.796], [8.924, 7.522, 19.796], [7.553, 5.148, 19.796], [13.036, 8.314, 22.149], [11.666, 5.939, 22.149], [14.407, 10.688, 22.149], [10.295, 8.314, 22.149], [8.924, 5.939, 22.149], [11.666, 10.688, 22.149], [15.778, 8.314, 22.149], [14.407, 5.939, 22.149], [17.149, 10.688, 22.149]]}, "notes_on_the_results": {"warnings": ["The first layer has been pulled out of shape. For 1 of its 9 Ag, the nearest atom of the film's other layers is 3.76 Å away, against 2.84 Å as it was laid. Parting the film just behind that layer wasn't calculated."]}, "run_times": ["search of a film's placings with PET-MAD (76 atoms): 55 s on 16 vCPUs (AMD EPYC).", "r²SCAN+rVV10 relaxation of a slab, 5 runs (36 to 76 atoms): 45 to 221 s each on 16 vCPUs (AMD EPYC, Intel Xeon)."]}